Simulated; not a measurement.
{"material": "amorphous Sr₀.₇Sc₀.₃O₁.₁₅ on 4H-SiC", "family": "amorphous insulators on GaN and silicon carbide", "design": {"channel": "4H-SiC", "host": "Sr", "guest": "Sc", "share": 0.3, "nitrogen": 0}, "what": "one cell of amorphous Sr₀.₇Sc₀.₃O₁.₁₅", "formula": "Sc14Sr33O54", "method": "Quenched from the melt with the learned potential PET-MAD, which also gave the vibrations, and relaxed with its cell in r²SCAN (our DFT code). The gap with vibrations is from one snapshot, so its difference from the gap at rest is noisy. A gap is at Γ. It passes over one filled level for every 20 anions, and up to as many empty ones that are spread over fewer than ten atoms. Our DFT code is version 0.2.0, and VASP is version 6.6.1, in our patched build r10. PET-MAD gives forces in two ways, as the gradient of its energy and by a quicker direct prediction, which needn't agree with it. This cell was quenched with the gradient, and the glasses in the method's own check against measurements with the direct forces. The optical permittivity is from r²SCAN in VASP.", "check_against_measurements": {"summary": "Barriers for holes were compared with 18 photoemission values from three groups, mostly of simple oxides on GaN. A change of insulator within one group's values was 0.63 eV off, against 1.03 eV for predicting no change, but among the metal oxides alone it was hardly better than predicting no change. Barriers for electrons failed the same check (1.6 eV off, no better than no change), and oxynitrides, the interface's own dipole and the other properties are unchecked.", "properties": {"barrier for holes": {"bar": "missed, with an error in a change of 0.63 eV, where 0.5 was allowed and predicting no change gives 1.03", "least_change_taken_as_resolved": "0.65 eV"}}, "failed": {"barrier for electrons": "an error in a change of 1.63 eV, against a bar of 0.50 and 1.60 for predicting no change"}}, "known_limit": "Against 12 measured cases on GaN and SiC, ten of this method's conduction edges were within about 0.8 eV, as often high as low. MgO's was about 3 eV too low, and that of an oxide of Al and Ti 1.5 eV too high. So a change in the barrier for electrons between insulators was no better than predicting none.", "caveats": ["By our own rule, a cell is partly crystallised if its cations' strongest Bragg peak is over half a perfect crystal's. Glassy ones have 0.15 to 0.4 of it, and some lie between.", "The hybrid's gaps of these glasses can miss those of real films by about 2 eV either way. Silica's is 9.9 eV against a measured 8.9 (Afanas'ev and Stesmans, 2000), and MgO's barriers on GaN are 2.3 eV for holes and 0.1 for electrons, against a measured 1.2 and 2.8 (Supardan and colleagues, 2019)."], "quench_ps": 13.8, "partly_crystallised": false, "density_g_cm3": 4.024, "optical_permittivity_zz": 3.366, "gap_ev": {"r2scan": 3.044, "hse06": 3.976, "dielectric_dependent_pbe0": 5.095, "dielectric_dependent_pbe0_with_vibrations": 4.941}, "cations": {"Sc": {"anions_around": 4.786, "median_bond_angstrom": 2.034}, "Sr": {"anions_around": 5.242, "median_bond_angstrom": 2.512}}, "largest_force_left_ev_angstrom": 0.017, "structure_from_learned_potential": {"lattice_angstrom": [[12.183, 0.0, 0.0], [0.0, 12.183, 0.0], [0.0, 0.0, 12.183]], "sites_fractional": [["O", 0.9619, 0.8793, 0.5172], ["O", 0.6473, 0.7575, 0.8293], ["Sr", 0.9154, 0.997, 0.6912], ["O", 0.5179, 0.4006, 0.8488], ["Sr", 0.3537, 0.978, 0.3084], ["Sr", 0.8225, 0.2188, 0.4365], ["O", 0.2448, 0.5338, 0.2914], ["Sr", 0.2013, 0.4505, 0.8988], ["O", 0.2327, 0.8835, 0.6649], ["O", 0.0312, 0.3744, 0.9545], ["Sc", 0.8066, 0.8947, 0.4705], ["O", 0.7184, 0.5093, 0.7844], ["Sr", 0.261, 0.6771, 0.6439], ["Sr", 0.3812, 0.7972, 0.8718], ["O", 0.6272, 0.0953, 0.7477], ["Sc", 0.5729, 0.5629, 0.8541], ["Sc", 0.3778, 0.925, 0.6132], ["Sr", 0.9811, 0.7053, 0.6199], ["O", 0.8257, 0.4694, 0.1057], ["Sr", 0.7044, 0.9454, 0.2251], ["Sr", 0.9813, 0.0601, 0.2009], ["Sr", 0.328, 0.4085, 0.1719], ["Sr", 0.1115, 0.2282, 0.3673], ["Sc", 0.1671, 0.5204, 0.4331], ["O", 0.3604, 0.9923, 0.9177], ["O", 0.3161, 0.2948, 0.9861], ["O", 0.7666, 0.2464, 0.932], ["O", 0.972, 0.1429, 0.5178], ["O", 0.7195, 0.8952, 0.6159], ["O", 0.4983, 0.9107, 0.7262], ["Sr", 0.6392, 0.5126, 0.1541], ["O", 0.2105, 0.21, 0.5381], ["O", 0.8039, 0.9965, 0.8535], ["Sc", 0.228, 0.1795, 0.0709], ["O", 0.404, 0.0389, 0.4927], ["O", 0.0611, 0.3993, 0.4617], ["O", 0.7999, 0.3413, 0.6051], ["O", 0.3228, 0.0655, 0.1321], ["O", 0.0072, 0.5845, 0.2749], ["O", 0.8279, 0.6006, 0.5407], ["Sr", 0.0404, 0.2814, 0.6298], ["Sr", 0.88, 0.5004, 0.9235], ["Sc", 0.7419, 0.492, 0.6217], ["Sc", 0.4652, 0.0018, 0.0586], ["O", 0.4941, 0.274, 0.5543], ["O", 0.7443, 0.0355, 0.4132], ["O", 0.3597, 0.0945, 0.7093], ["Sr", 0.185, 0.0007, 0.8229], ["O", 0.3085, 0.5169, 0.5265], ["Sr", 0.8763, 0.6888, 0.1724], ["Sr", 0.758, 0.2799, 0.1411], ["O", 0.0974, 0.0832, 0.0289], ["O", 0.5254, 0.9958, 0.2077], ["Sr", 0.358, 0.6714, 0.3896], ["Sr", 0.1935, 0.9127, 0.101], ["O", 0.0447, 0.1259, 0.7588], ["O", 0.7416, 0.801, 0.0826], ["O", 0.2682, 0.7885, 0.2464], ["Sr", 0.6722, 0.6349, 0.401], ["Sc", 0.6145, 0.788, 0.99], ["O", 0.5996, 0.9544, 0.936], ["O", 0.1205, 0.6028, 0.7689], ["Sr", 0.8988, 0.8751, 0.9808], ["Sc", 0.3608, 0.1781, 0.5712], ["O", 0.1974, 0.8044, 0.9397], ["O", 0.7078, 0.4368, 0.3392], ["Sr", 0.1436, 0.651, 0.1483], ["O", 0.9813, 0.6636, 0.9941], ["Sc", 0.7073, 0.0918, 0.952], ["Sr", 0.4361, 0.4463, 0.6555], ["O", 0.7986, 0.0727, 0.0907], ["Sr", 0.6761, 0.2899, 0.7659], ["O", 0.775, 0.7933, 0.349], ["O", 0.1329, 0.6718, 0.4916], ["Sr", 0.8978, 0.4766, 0.3923], ["Sr", 0.5303, 0.4076, 0.4033], ["O", 0.5108, 0.5915, 0.2904], ["O", 0.0013, 0.8566, 0.1656], ["Sr", 0.1212, 0.0184, 0.5298], ["O", 0.5287, 0.3563, 0.1244], ["Sr", 0.9645, 0.1919, 0.9222], ["O", 0.1797, 0.2783, 0.1878], ["O", 0.4615, 0.8298, 0.0488], ["O", 0.564, 0.6226, 0.0041], ["O", 0.1398, 0.0128, 0.3343], ["O", 0.9896, 0.8309, 0.7924], ["Sr", 0.574, 0.7283, 0.6428], ["Sc", 0.479, 0.304, 0.9793], ["Sr", 0.6001, 0.064, 0.5508], ["Sc", 0.4739, 0.0586, 0.8211], ["O", 0.9211, 0.2549, 0.2616], ["Sc", 0.669, 0.9212, 0.7799], ["Sr", 0.0754, 0.8114, 0.3522], ["O", 0.4478, 0.6221, 0.762], ["O", 0.5916, 0.5309, 0.5589], ["O", 0.5334, 0.1518, 0.9617], ["Sr", 0.4059, 0.6688, 0.1331], ["Sc", 0.0775, 0.7202, 0.8735], ["O", 0.4192, 0.7865, 0.5375], ["Sr", 0.0173, 0.4019, 0.1555], ["O", 0.2705, 0.5467, 0.0463]]}, "structure_after_r2scan": {"lattice_angstrom": [[12.249, 0.112, -0.001], [0.112, 11.977, 0.015], [-0.001, 0.015, 12.335]], "sites_fractional": [["O", 0.96, 0.8789, 0.5181], ["O", 0.6436, 0.752, 0.832], ["Sr", 0.9114, 0.9936, 0.6926], ["O", 0.5204, 0.4013, 0.8504], ["Sr", 0.3526, 0.98, 0.3064], ["Sr", 0.8197, 0.2209, 0.4332], ["O", 0.2492, 0.53, 0.2981], ["Sr", 0.2012, 0.4504, 0.9026], ["O", 0.2356, 0.886, 0.6649], ["O", 0.0302, 0.3733, 0.9539], ["Sc", 0.805, 0.8937, 0.4721], ["O", 0.7188, 0.5082, 0.7828], ["Sr", 0.2639, 0.6774, 0.6451], ["Sr", 0.3832, 0.7996, 0.8701], ["O", 0.6275, 0.0952, 0.75], ["Sc", 0.5754, 0.5665, 0.8548], ["Sc", 0.3793, 0.9278, 0.6133], ["Sr", 0.9846, 0.7035, 0.6197], ["O", 0.8228, 0.4696, 0.1016], ["Sr", 0.7041, 0.9467, 0.226], ["Sr", 0.9841, 0.059, 0.1975], ["Sr", 0.3256, 0.4026, 0.1745], ["Sr", 0.1075, 0.2267, 0.3669], ["Sc", 0.1749, 0.5159, 0.4395], ["O", 0.3589, 0.9994, 0.9162], ["O", 0.3168, 0.2953, 0.9883], ["O", 0.7666, 0.2446, 0.9337], ["O", 0.9712, 0.1457, 0.5125], ["O", 0.7191, 0.8928, 0.6167], ["O", 0.4979, 0.9109, 0.7273], ["Sr", 0.6394, 0.5149, 0.1567], ["O", 0.2069, 0.2067, 0.536], ["O", 0.8016, 0.9912, 0.8541], ["Sc", 0.2251, 0.1794, 0.0672], ["O", 0.4037, 0.039, 0.4902], ["O", 0.0624, 0.4015, 0.4652], ["O", 0.8027, 0.3392, 0.6069], ["O", 0.3192, 0.0641, 0.1315], ["O", 0.005, 0.5788, 0.2688], ["O", 0.8293, 0.6034, 0.5432], ["Sr", 0.0349, 0.2819, 0.6275], ["Sr", 0.8781, 0.5035, 0.9231], ["Sc", 0.7451, 0.4926, 0.6225], ["Sc", 0.463, 0.0054, 0.0576], ["O", 0.4938, 0.2732, 0.5485], ["O", 0.7408, 0.0371, 0.4162], ["O", 0.3646, 0.1002, 0.7048], ["Sr", 0.1843, 0.0007, 0.8217], ["O", 0.3147, 0.5146, 0.5297], ["Sr", 0.8757, 0.6883, 0.1714], ["Sr", 0.757, 0.2771, 0.1383], ["O", 0.0971, 0.0815, 0.0256], ["O", 0.5249, 0.9987, 0.2045], ["Sr", 0.3577, 0.6734, 0.3908], ["Sr", 0.1964, 0.9093, 0.0963], ["O", 0.0398, 0.124, 0.7562], ["O", 0.7402, 0.8017, 0.082], ["O", 0.269, 0.7881, 0.2456], ["Sr", 0.6718, 0.6381, 0.4038], ["Sc", 0.6127, 0.7882, 0.9911], ["O", 0.5965, 0.9536, 0.9331], ["O", 0.1234, 0.6008, 0.7679], ["Sr", 0.8998, 0.8739, 0.9828], ["Sc", 0.3586, 0.1804, 0.5657], ["O", 0.1978, 0.8069, 0.932], ["O", 0.7115, 0.4405, 0.3412], ["Sr", 0.1429, 0.6497, 0.1545], ["O", 0.983, 0.6644, 0.9925], ["Sc", 0.7064, 0.0887, 0.9526], ["Sr", 0.4432, 0.4448, 0.6583], ["O", 0.7994, 0.0689, 0.0892], ["Sr", 0.6788, 0.2909, 0.7701], ["O", 0.7779, 0.793, 0.3486], ["O", 0.1371, 0.6713, 0.4906], ["Sr", 0.9013, 0.4818, 0.3952], ["Sr", 0.5327, 0.4117, 0.4045], ["O", 0.5132, 0.597, 0.2933], ["O", 0.0053, 0.8527, 0.1654], ["Sr", 0.1183, 0.017, 0.5315], ["O", 0.528, 0.3596, 0.1249], ["Sr", 0.963, 0.1904, 0.9203], ["O", 0.1751, 0.2753, 0.1858], ["O", 0.4579, 0.8313, 0.0475], ["O", 0.5635, 0.6214, 0.0052], ["O", 0.1368, 0.0116, 0.3363], ["O", 0.9895, 0.8291, 0.7906], ["Sr", 0.5738, 0.7275, 0.6443], ["Sc", 0.4792, 0.3081, 0.981], ["Sr", 0.5986, 0.0694, 0.5542], ["Sc", 0.4735, 0.0617, 0.8208], ["O", 0.919, 0.2526, 0.2594], ["Sc", 0.6678, 0.9191, 0.7803], ["Sr", 0.0748, 0.8133, 0.3523], ["O", 0.4484, 0.6235, 0.7625], ["O", 0.5953, 0.5303, 0.5603], ["O", 0.5346, 0.1532, 0.9632], ["Sr", 0.4066, 0.6676, 0.1329], ["Sc", 0.0789, 0.7187, 0.8721], ["O", 0.4202, 0.7859, 0.5388], ["Sr", 0.0115, 0.4006, 0.153], ["O", 0.2688, 0.5457, 0.0513]]}, "run_times": ["r²SCAN and HSE06 on the channel's crystal in our DFT code (8 atoms): 8 s on 16 vCPUs (Intel Xeon).", "melt and quench of the insulator on the channel with PET-MAD, 10 runs (279 atoms): 1,372 to 1,769 s each on 16 vCPUs (AMD EPYC).", "r²SCAN relaxation of the stack in our DFT code, 10 runs (375 atoms): 233 to 799 s each on 16 vCPUs (Intel Xeon).", "melt, quench and vibrations of the glass with PET-MAD, on its energy's gradient, 6 runs (101 atoms): 3,146 to 3,506 s each on 4 vCPUs (AMD EPYC).", "r²SCAN relaxation of the glass in our DFT code, 6 runs (101 atoms): 205 to 567 s each on 16 vCPUs (AMD EPYC, Intel Xeon).", "levels of the glass in our DFT code, once with HSE06 and twice with dielectric-dependent PBE0, 6 runs (101 atoms): 300 to 724 s each on 16 vCPUs (AMD EPYC, Intel Xeon)."]}